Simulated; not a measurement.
{"formula": "Sr2SnS4", "space_group": "Ama2", "property": "Seebeck coefficient against doping and temperature", "of": {"carriers": "holes"}, "method": {"name": "Boltzmann equation at a constant relaxation time, on r²SCAN's bands with spin–orbit coupling and without rVV10", "program": "The DFT code and BoltzTraP2 26.3.1", "known_error": "In our only tests with gaps over 1 eV in r²SCAN, on three oxides and TiCoSb, whose gaps reach 2.2 eV, it fell short of all 14 measured coefficients, typically by a third. Our checks add no k-points between the lines that a note describes, so a value can occasionally be off by several times what they show, above all where many bands cross near an edge, as in a supercell."}, "notes": ["Each mass is that of one parabolic band with as many holes and the same conductivity or Seebeck coefficient.", "The values without an axis are for grains of all orientations side by side.", "While one sign of carrier conducts, the coefficient depends on how the relaxation time changes with energy, and not on its length. The second set of values has scattering in proportion to the density of states, which in doped crystals missed measurements by more, nearly always falling short, and sometimes had the wrong sign.", "Doping only moves the Fermi level in the static crystal's bands, which is crude at 10²¹ per cm³. Phonon drag and polarons are left out, and whether the crystal can be so doped or so heated isn't calculated.", "The remaining notes are on the crystal's structure and ground state.", "The gap in r²SCAN+rVV10 is typically 20 to 30% too narrow, by our tests."], "caution": "Some of these results are doubtful; see the notes after them.", "structure": {"cell": {"a": 9.981, "b": 10.312, "c": 7.269}, "sites": [["Sr", "4a", 0, 0, 0], ["Sr", "4b", 0.25, 0.1912, 0.4607], ["Sn", "4b", 0.25, 0.2773, 0.9725], ["S", "4b", 0.25, 0.0701, 0.8145], ["S", "4b", 0.25, 0.4396, 0.7378], ["S", "8c", 0.0546, 0.2742, 0.1646]], "relaxed_in": "r²SCAN+rVV10", "starting_structure": "a measured one from the Crystallography Open Database"}, "values": {"net_doping_per_cm3": [1e+18, 1e+19, 1e+20, 1e+21], "seebeck_coefficient_microvolt_per_K": {"300 K": [677, 479, 285, 103], "600 K": [751, 552, 355, 161], "900 K": [796, 598, 400, 205]}, "seebeck_coefficient_with_scattering_by_density_of_states_microvolt_per_K": {"300 K": [589, 393, 210, 64], "600 K": [695, 497, 301, 115], "900 K": [748, 550, 352, 159]}, "seebeck_coefficient_by_axis_microvolt_per_K": {"a": {"300 K": [696, 498, 301, 104], "600 K": [751, 553, 354, 156], "900 K": [790, 592, 394, 197]}, "b": {"300 K": [652, 454, 260, 90], "600 K": [737, 539, 342, 153], "900 K": [789, 591, 393, 200]}, "c": {"300 K": [681, 483, 289, 113], "600 K": [762, 564, 366, 174], "900 K": [807, 609, 411, 216]}}, "conductivity_over_relaxation_time_1e18_per_ohm_m_s": {"300 K": [0.012, 0.12, 1.2, 10], "600 K": [0.0083, 0.083, 0.82, 7.1], "900 K": [0.0059, 0.059, 0.59, 5.3]}, "conductivity_over_relaxation_time_by_axis_1e18_per_ohm_m_s": {"a": {"300 K": [0.014, 0.14, 1.4, 13], "600 K": [0.01, 0.1, 1.0, 8.7], "900 K": [0.0071, 0.071, 0.71, 6.3]}, "b": {"300 K": [0.011, 0.11, 1.1, 7.6], "600 K": [0.0067, 0.067, 0.66, 5.4], "900 K": [0.0046, 0.046, 0.45, 3.9]}, "c": {"300 K": [0.011, 0.11, 1.1, 9.4], "600 K": [0.0081, 0.081, 0.8, 7.1], "900 K": [0.0061, 0.061, 0.6, 5.5]}}, "fermi_level_below_the_valence_band_top_eV": {"300 K": [-0.13, -0.07, -0.01, 0.08], "600 K": [-0.33, -0.22, -0.09, 0.04], "900 K": [-0.56, -0.38, -0.2, -0.01]}, "conductivity_mass_in_electron_masses": {"300 K": [2.4, 2.4, 2.4, 2.8], "600 K": [3.4, 3.4, 3.4, 4.0], "900 K": [4.7, 4.8, 4.8, 5.4]}, "seebeck_mass_in_electron_masses": {"300 K": [4.2, 4.2, 4.2, 3.7], "600 K": [3.7, 3.7, 3.6, 3.4], "900 K": [3.5, 3.5, 3.5, 3.3]}, "highest_power_factor_over_relaxation_time_1e10_W_per_m_K2_s": {"300 K": 13, "600 K": 19, "900 K": 22}, "doping_at_that_power_factor_per_cm3": {"300 K": 4e+20, "600 K": 7e+20, "900 K": 1e+21}, "seebeck_coefficient_at_that_power_factor_microvolt_per_K": {"300 K": 168, "600 K": 186, "900 K": 205}, "gap_of_these_bands_eV": 3.05}, "ground_state": {"method": "r²SCAN+rVV10", "program": "dft", "energy_above_hull_meV_per_atom": 20, "magnetic_order": "none"}, "notes_on_the_results": {"notes": ["The bands have a gap of 3.05 eV, against a gap of 3.07 eV without spin–orbit coupling.", "Within 0.3 eV of their top, the valence bands have maxima at Γ (one valley), at the zone-boundary point k = (0, 1, 0) (one valley, 0.03 eV lower), at Γ (one valley, 0.04 eV lower), at Γ (one valley, 0.14 eV lower) and further off at other points. Here k is in the reciprocal axes of the conventional cell. Valleys with a barrier of under 15 meV between them count as one. Where two bands cross, the interpolation can make the crossing look like a valley.", "The sums count the calculated bands' states within 1.2 eV of the band edges, with BoltzTraP2's limit on the Fermi function's argument (fd._FD_XMAX) set to 60. For the second set, our script finds the mean squared velocity at each energy in bins of 0.005 meV, on up to eight randomly shifted k-meshes.", "BoltzTraP2 interpolated the bands from 284 k-points that symmetry leaves distinct, and misses further points near the edges by about 2 meV. The crystal's lattice planes lie up to 10.0 Å apart, so each k-point near a band edge was put on a line of 12 across the zone, at right angles to those planes. As a check, the sums were repeated with lines of half as many, and with a Fourier series that is smoother from one line to the next, each time with other random shifts. That changes the given tables of Seebeck coefficients and conductivities by 3% or less, with a coefficient's size taken as at least 86 μV/K and at most 500.", "The highest power factor is sought among the dopings of 10¹⁷ to 10²¹ per cm³ that give the coefficient the carriers' own sign, and leave the Fermi level within 0.5 eV of the gap. At 900 K it is still rising at one of those limits."]}, "run_times": {"this_property": ["r²SCAN single point, 2 runs (14 atoms): 14 s (32 k-points) and 26 s (108 k-points) on 4 vCPUs (AMD EPYC).", "r²SCAN single point with band energies (14 atoms, 32 k-points, bands at 55 k-points): 16 s on 16 vCPUs (AMD EPYC).", "r²SCAN single point with band energies (14 atoms, 32 k-points, bands at 15 k-points): 21 s on 4 vCPUs (AMD EPYC).", "r²SCAN+SOC single point with band energies, 4 runs (14 atoms, 32 k-points): from 28 s (bands at 18 k-points) to 3.5 min (bands at 182 k-points) on 16 vCPUs, summing to 6.1 min.", "BoltzTraP2, band interpolation and Boltzmann transport, 3 runs (14 atoms, 28 bands): from 27 s (284 irreducible k-points) to 29 s (165 irreducible k-points) on 4 vCPUs (AMD EPYC), summing to 85 s.", "BoltzTraP2, band interpolation and search for valleys (14 atoms, 28 bands, 108 irreducible k-points): 4 s on 4 vCPUs (AMD EPYC).", "Together these used 1.9 vCPU-hours."]}}